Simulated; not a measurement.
{"formula": "Ti3TaMn2", "space_group": "P4/mmm", "property": "magnetic ordering temperature, exchange couplings and magnons", "method": {"name": "r²SCAN linear response, with a classical Monte Carlo", "program": "The DFT code and UppASD 6.0.2"}, "notes": ["The spins are turned slightly, with all the electrons free to relax, and the energy is mapped on E = −Σ J e·e over pairs of unit vectors, so a positive J favours parallel spins.", "The response is on a k-mesh of 972 points, with 72 empty bands and a smearing of 0.1 eV.", "The Curie–Weiss temperature is much rougher than an ordering temperature, and can have the wrong sign where couplings compete.", "A coupling's neighbours are the number of such pairs that an atom of its first site has, on average.", "An element's sites are numbered as they come in the structure.", "The values leave out spin–orbit coupling.", "The remaining notes are on the crystal's structure and ground state.", "r²SCAN can give a metal moments that are too large, or that the real one lacks, and can choose the wrong order."], "caution": "Some of these results are doubtful; see the notes after them.", "structure": {"cell": {"a": 2.999, "c": 9.843}, "sites": [["Ti", "1a", 0, 0, 0], ["Ti", "2g", 0, 0, 0.2982], ["Ta", "1d", 0.5, 0.5, 0.5], ["Mn", "2h", 0.5, 0.5, 0.154]], "relaxed_in": "r²SCAN", "starting_structure": "a calculated one from the Alexandria database"}, "values": {"curie_temperature_K": 459, "mean_field_temperature_K": 632, "curie_weiss_temperature_K": 632, "model_keeps_the_order": true, "magnon_bandwidth_meV": 371, "mean_spins_within_spheres_μB": {"Mn": 1.31}, "chief_couplings": [{"pair": "Mn–Mn", "distance_Å": 3.0, "neighbours": 4, "J_meV": 23.8}, {"pair": "Mn–Mn", "distance_Å": 3.03, "neighbours": 1, "J_meV": 12.3}, {"pair": "Mn–Mn", "distance_Å": 4.24, "neighbours": 4, "J_meV": 8.0}, {"pair": "Mn–Mn", "distance_Å": 4.26, "neighbours": 4, "J_meV": 4.9}, {"pair": "Mn–Mn", "distance_Å": 5.21, "neighbours": 4, "J_meV": 1.2}, {"pair": "Mn–Mn", "distance_Å": 6.0, "neighbours": 4, "J_meV": -2.9}, {"pair": "Mn–Mn", "distance_Å": 8.02, "neighbours": 4, "J_meV": 0.8}]}, "ground_state": {"method": "r²SCAN", "program": "dft", "energy_above_hull_meV_per_atom": 50, "magnetic_order": "ferrimagnetic", "kind_of_order_is_decided_in_this_method": false}, "notes_on_the_results": {"notes": ["In this calculation it is a metal. The moments on Ti1 (0.56 μB) and Ti2 (0.37 μB) count as induced, and not as spins.", "All of one atom's couplings add up to: Mn +163 meV. The model fades them out between 7 and 14 Å, and each sum is of the faded ones, though the chief couplings are given whole.", "In the model this order is stable against every small turn, so no spiral, canting or other order lies lower.", "The magnons are from linear spin-wave theory without anisotropy, and the stiffness D of ħω = Dq² is 1360 meV Å², the geometric mean of three principal values that run from 620 to 2000. That is an exchange stiffness A of 5.3 pJ/m. The stiffness is for the crystal's own net moment, which is 0.33 times the sum of the model's spins. With the two so far apart, neither stiffness is given as a value. The higher magnons would be broadened by the electrons' spin flips.", "The remaining notes are on the crystal's structure and ground state.", "The magnetic order is undecided, since the lowest states are too close to rank with confidence."]}, "run_times": {"this_property": ["r²SCAN single point (6 atoms, 243 k-points, spin-polarised, light settings): 9 s on 4 vCPUs (AMD EPYC).", "r²SCAN single point with exchange couplings (6 atoms, 972 k-points, spin-polarised): 7.3 min on 16 vCPUs (AMD EPYC).", "UppASD, classical Heisenberg Monte Carlo temperature scan with the model's ground state and spin waves (2 spins and 269 couplings per cell, supercells of some thousands of spins): 36 s on 16 vCPUs (AMD EPYC).", "Together these used 2.1 vCPU-hours."]}}